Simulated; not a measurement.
{"formula": "KFe2(PO4)2", "space_group": "P2_1/c", "property": "refractive index and optical absorption", "method": {"name": "r²SCAN+U by independent particles, moved to HSE06's gap, without excitons, local fields, phonons or spin–orbit coupling", "program": "dft", "known_error": "We have no test on magnets, and in our tests on 54 other crystals with direct gaps over 1.2 eV, it missed the refractive index measured below the gap by 3% on average."}, "notes": ["In a magnet one shift for all transitions is crude, and those within an ion's own shell, which colour many such crystals, are missing.", "The onsets share the error of HSE06's gap. In our tests on 44 magnetic insulators of 3d metals, HSE06 missed the measured gap, mostly an edge of absorption, by 0.7 eV on average, and was usually too wide.", "The remaining notes are on the crystal's structure and ground state.", "In our tests on oxides, the gap in r²SCAN with a U missed measured ones by 0.5 eV on average, and was about as often too wide as too narrow.", "r²SCAN+U can choose the wrong magnetic order, or give one to a crystal that really has none."], "caution": "Some of these results are doubtful; see the notes after them.", "values": {"refractive_index_at_long_wavelengths": 1.77, "electronic_permittivity": 3.14, "refractive_index_at_589_nm": 1.83, "refractive_index_at_589_nm_by_polarisation": {"along a": 1.82, "along b": 1.84, "perpendicular to the ab plane": 1.84}, "birefringence_at_long_wavelengths": 0.042, "birefringence_at_589_nm": 0.024, "abbe_number": null, "onset_of_direct_absorption_at_1_per_μm_eV": 1.74, "onset_above_band_gap_eV": 0.0, "onset_of_direct_absorption_at_10_per_μm_eV": 3.6, "direct_absorption_at_589_nm_per_μm": 0.11, "efficiency_of_an_ideal_solar_cell_0.5_μm_thick_by_direct_absorption_percent": 9.4}, "structure": {"cell": {"a": 7.836, "b": 10.127, "c": 9.156, "beta": 115.32}, "sites": [["K", "4e", 0.1414, 0.1419, 0.0753], ["Fe", "4e", 0.2304, 0.6217, 0.2424], ["Fe", "4e", 0.4304, 0.1196, 0.5523], ["P", "4e", 0.1154, 0.5946, 0.8497], ["P", "4e", 0.4878, 0.161, 0.8642], ["O", "4e", 0.0305, 0.507, 0.2553], ["O", "4e", 0.0914, 0.7179, 0.7464], ["O", "4e", 0.0951, 0.6284, 0.0042], ["O", "4e", 0.3142, 0.5341, 0.8935], ["O", "4e", 0.347, 0.6108, 0.4856], ["O", "4e", 0.3389, 0.2318, 0.9024], ["O", "4e", 0.3899, 0.045, 0.7433], ["O", "4e", 0.4491, 0.745, 0.2385]], "relaxed_in": "r²SCAN+U (U = 2.5 eV on Fe)", "starting_structure": "a calculated one from the Materials Project"}, "ground_state": {"method": "r²SCAN+U", "program": "dft", "energy_above_hull_meV_per_atom": 0, "magnetic_order": "antiferromagnetic"}, "notes_on_the_results": {"notes": ["Every transition is moved up by 0.54 eV, which makes the least direct gap 1.74 eV, as in HSE06. That is also its band gap.", "The transition across r²SCAN+U's least direct gap, at Γ, is weak: its Kane energy 2|p|²/m is 0.02 eV, as a mean over polarisations. No transition at that point up to 3.0 eV higher has a mean Kane energy of 1 eV.", "Some polarisation reaches 1 per μm at 1.74 eV, but from 2.18 to 2.55 eV none does, and only at 2.84 eV do they all. The first polarisation lies along b and the last along b, 0° apart. In between, the strongest absorption falls back to 0.00 per μm, at 2.42 eV.", "Up to 9 eV, the mean ε₂, smoothed by 0.1 eV, has peaks of 0.42 at 2.9 eV, 1.5 at 3.8 eV, 1.2 at 5.1 eV and 0.93 at 6.0 eV.", "Light of 589 nm lies above the direct gap, so the index there is the real part of a complex one, which we haven't tested and which can change fast with the wavelength. The mean index rises by 0.1276 from 656 to 486 nm, for an Abbe number of 6.6, which doesn't count, since the crystal absorbs at or near those wavelengths.", "Sunlight (AM1.5G) offers 21.4 mA/cm² above the band gap of 1.74 eV, of which a film 500 nm thick on a mirror, with no reflection at its front, absorbs 7.2. With only the radiative loss of a perfect absorber with that gap, a film's efficiency would be 9.4%.", "A weaker band lies below the main absorption, and the onset at 1 per μm may be either's."]}, "run_times": {"this_property": ["HSE06 single point with band energies (52 atoms, 12 k-points, bands at 6 k-points, spin-polarised): 97 s on 32 vCPUs (AMD EPYC).", "r²SCAN+U single point with independent-particle optics (52 atoms, 72 k-points, 36-point k-mesh for the optics, 383 bands, k·p interpolation between the k-points, spin-polarised): 3.7 min on 16 vCPUs (AMD EPYC).", "r²SCAN+U single point with independent-particle optics (52 atoms, 72 k-points, 1 k-point for the optics, 105 empty bands, spin-polarised): 6.5 min on 16 vCPUs (AMD EPYC).", "Together these used 3.6 vCPU-hours."]}}